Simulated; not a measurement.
{"formula": "TmAgSe2", "space_group": "P2_12_12_1", "property": "point defect", "of": {"defect": "Zr on Tm's site"}, "method": {"name": "HSE06 supercell at one k-point, with the atoms held where r²SCAN left them after a search in PBEsol, and corrected for its size", "program": "VASP 6.6.1, with our DFT code for the band gap and the permittivities, and pydefect 0.10.1 for the correction"}, "notes": ["Charges from +1 to −1 were calculated, in a supercell of 64 atoms whose images lie 10.8 Å apart. There, at one mean-value k-point, away from Γ, VASP relaxed eleven defect structures with PBEsol, and then, with r²SCAN, the best at each charge that the defect held. A relaxation stops, often at its first step in the second functional, once it is predicted to gain under 4 meV more in the first or 8 meV in the second, and that gain is counted. One that runs out of steps may have up to 50 meV left. The size correction (after Kumagai and Oba) uses a static permittivity of 14.7 to 17.6 by axis.", "VASP then ran HSE06 on four of the defect's structures and on the perfect cell, with the atoms held. Those are the states that were stable in r²SCAN or might become so, with any other spin that lay lowest in PBEsol but that neither of the two could hold, and the hybrid hasn't tested any other charge. The valence-band top is the perfect cell's highest level, moved by r²SCAN's step from its k-point to the true top, and the gap of 2.1 eV is HSE06's by our DFT code. The 4f electrons of Tm are held in the core, so any band edge, level or trapping that they would bring is left out.", "Where Zr has a partly filled d or f shell, its levels are less sure, since its structures and spins come from semilocal functionals, and a hybrid too can misplace such a shell.", "Each charge's spin was chosen at a k-point that splits degenerate levels, and in PBEsol unless another came close there, so a higher one may be the true one. Only the nearest neighbours are listed, so longer bonds may be left out.", "The remaining notes are on the crystal's structure and ground state.", "Tm is calculated as trivalent, with its 4f electrons held in the core, so their moment and levels are left out. Its PAW file is pslibrary's, regenerated with an added f projector that was set by agreement with VASP.", "Tm's empty 4f level may really lie below the conduction band, and narrow the gap.", "r²SCAN puts Cu's and Ag's filled d levels too high, so such a compound's gap is typically 0.6 to 1.1 eV too narrow, and can close."], "caution": "Some of these results are doubtful; see the notes after them.", "values": {"host_band_gap_eV": 2.05, "stable_charges": [1, 0, -1], "transition_levels": [{"charges": "+1/0", "above_valence_band_eV": 1.31, "below_conduction_band_eV": 0.75}, {"charges": "0/-1", "above_valence_band_eV": 1.98, "below_conduction_band_eV": 0.07}]}, "structure": {"cell": {"a": 4.169, "b": 6.803, "c": 13.614}, "sites": [["Ag", "4a", 0.0122, 0.208, 0.3761], ["Tm", "4a", 0.2275, 0.7098, 0.3715], ["Se", "4a", 0.2271, 0.585, 0.7258], ["Se", "4a", 0.2324, 0.9846, 0.5276]], "relaxed_in": "r²SCAN", "starting_structure": "a calculated one from the Materials Project"}, "ground_state": {"method": "r²SCAN", "program": "our DFT code", "energy_above_hull_meV_per_atom": 5, "magnetic_order_without_4f_moments": "none"}, "notes_on_the_results": {"notes": ["As the Fermi level rises through the gap, the defect's charge goes from +1 to 0, then −1. (+1/0) lies 1.31 eV above the valence-band top and 0.75 eV below the conduction-band bottom. (0/−1) lies 1.98 eV above the valence-band top and 0.07 eV below the conduction-band bottom.", "Counting from the valence-band top, the study from r²SCAN's energies, in the same gap, has (+1/0) at 1.29 eV; (0/−1) unsettled at 1.92 eV. That study's energy at a charge of 0 isn't plain r²SCAN's, whose self-interaction tends to spread a carrier. The trapped electron's energy is taken from its orbital, as calculated in the same structure without that carrier.", "At a charge of +1, it has 6 Se at 2.69 to 2.78 Å, where Tm had 6 Se at 2.81 to 2.84 Å. At a charge of 0, with one unpaired electron and 83% of the atoms' spin on one Zr, it has 6 Se at 2.76 to 2.80 Å, where Tm had 6 Se at 2.81 to 2.84 Å. At a charge of −1, with two unpaired electrons and 74% of the atoms' spin on one Zr, it has 6 Se at 2.80 to 2.87 Å, where Tm had 6 Se at 2.81 to 2.84 Å.", "With self-interaction taken out, the study in r²SCAN traps an electron 0.77 eV from the conduction-band bottom, at a charge of 0. Methods can differ by half an eV or more on such a carrier, even on one structure.", "The level (0/−1) lies so near the conduction-band bottom that the charge −1 may not be stable.", "The remaining notes are on the crystal's structure and ground state.", "The crystal lies 5 meV per atom above another structure of this formula, one built by analogy with a form of TmAgTe₂, in space group P-42_1m."], "on_the_method": {"known_error": "Twenty donors' levels were 0.13 eV from measured ones on average, but the eight deeper than 0.1 eV were 0.3 off and the worst 1.2."}}, "run_times": {"this_property": ["Our DFT code, r²SCAN single point (16 atoms, 24 k-points): 23 s on 4 vCPUs (AMD EPYC).", "Our DFT code, HSE06 single point with band energies (16 atoms, 24 k-points, bands at 2 k-points): 3.6 min on 16 vCPUs (AMD EPYC).", "Our DFT code, r²SCAN single point with band energies (16 atoms, 64 k-points, bands at 4 k-points): 29 s on 4 vCPUs (AMD EPYC).", "Our DFT code, r²SCAN DFPT Γ-point phonons, permittivity and Born charges with their ground state (16 atoms, 48 k-points, 960-point k-mesh for the field's response in a reduced basis): 4.7 min on one H100 GPU.", "pydefect, finite-size charge corrections, 19 runs: 1 to 4 s each on 4 vCPUs (AMD EPYC), summing to 50 s.", "Its runs, timed or not, include those on the perfect crystal, and the semilocal search for the defect's structures."]}}